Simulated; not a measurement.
{"formula": "Ba5Al5Sn", "space_group": "P-6m2", "property": "surface energy and work function", "of": {"face": "(1 0 -1 0)", "terminations": ["2 Ba, with 2 Al at 0.82 Å beneath it as cut", "Al, with Ba2Sn at 0.12 Å beneath it as cut"]}, "method": {"name": "r²SCAN on a slab", "program": "dft", "known_error": "In our r²SCAN tests, work functions were 0.2 eV too low on average and up to 0.7 (37 faces of 16 crystals), and five elements' mean surface energies within 21% of measurement; compounds' are untested."}, "notes": ["The surface stress is rough: in our test on one face of a metal, it went from 0.8 to 1.9 N/m with the mesh and the thickness.", "The cut breaks 14.7 Ba–Al (3.50 to 3.77 Å), 8.8 Ba–Ba (3.78 to 4.16 Å), 7.3 Ba–Sn (3.50 to 4.16 Å) and 2.9 Al–Al (2.83 Å) bonds per nm², for the two new faces together.", "The slab's two sides differ, so its energy and stress are their means, and any pair of numbers is in the order of the terminations.", "The slab is bare and stoichiometric. A learned potential (PET-OMat) chose its cut and starting positions, from which r²SCAN relaxed it, with its middle held. A reconstruction may have been missed, and no other thickness was tried.", "The values leave out spin–orbit coupling."], "structure": {"cell": {"a": 6.062, "c": 11.252}, "sites": [["Ba", "1a", 0, 0, 0], ["Ba", "2h", "1/3", "2/3", 0.3277], ["Ba", "2i", "2/3", "1/3", 0.2006], ["Al", "2g", 0, 0, 0.3256], ["Al", "3k", 0.8221, 0.1779, 0.5], ["Sn", "1c", "1/3", "2/3", 0]], "relaxed_in": "r²SCAN", "starting_structure": "a calculated one from the Materials Project", "slab": {"atoms": 22, "thickness_A": 10.5, "surface_cell": {"a": 6.06, "b": 11.25, "gamma": 90.0}}}, "values": {"mean_surface_energy_J_per_m2": 0.67, "work_function_eV": [2.44, 2.69], "mean_tensile_surface_stress_averaged_over_directions_N_per_m": 0.4, "outer_atoms_move_out_from_slab_middle_A": [{"Ba": 0.0}, {"Al": -0.29}]}, "ground_state": {"method": "r²SCAN", "program": "dft", "energy_above_hull_meV_per_atom": 0, "magnetic_order": "none"}, "notes_on_the_results": {"notes": ["Another cut of this face gives 0.66 J/m², as the mean of its two sides."]}, "run_times": {"this_property": ["The learned potential PET-OMat, first guess at the structure, which DFT may not use (11 atoms): 12 s on 4 vCPUs (AMD EPYC).", "The learned potential PET-OMat, screening and relaxations of candidate slabs, 3 runs (at most 112 atoms): from 68 s (1 face) to 5.0 min (12 faces) on 16 vCPUs (AMD EPYC), summing to 7.3 min.", "r²SCAN relaxation in a fixed cell, 6 runs (cell with vacuum): from 12 s (11 atoms, 36 k-points, 5 steps) to 89 s (33 atoms, 18 k-points, 5 steps) on 16 vCPUs (AMD EPYC), summing to 5.4 min.", "r²SCAN single point, 2 runs (11 atoms): 26 s (81 k-points, cell with vacuum) and 33 s (486 k-points) on 4 vCPUs (AMD EPYC).", "r²SCAN single point, 8 runs: from 18 s (22 atoms, 45 k-points, cell with vacuum) to 1.9 min (33 atoms, 45 k-points, cell with vacuum) on 16 vCPUs (AMD EPYC), summing to 7.4 min.", "Together these used 5.4 vCPU-hours.", "These runs were for 6 cuts of its faces together."]}}